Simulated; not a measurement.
{"material": "amorphous SiO₂/largely crystalline HfO₂ with an oxide layer of 75% Cs and 25% Ga", "family": "dipole layers between amorphous silica and largely crystalline hafnia", "design": {"dopant": "Ga", "codopant": "Cs", "share": 75}, "added_cations_1e14_per_cm2": {"Cs": 5.44, "Ga": 1.81}, "method": "Learned potentials made this structure. NEP89 quenched the two films, and PET-MAD relaxed them, and then, with every mass set to 25 u, melted the middle of the stack at 5000 K, held it at 3200 K for 4.5 ps, cooled it to 1400 K in 9 ps and then to 100 K, and relaxed it. r²SCAN at 500 eV (PAW, Γ point, dipole correction) then relaxed it for up to 12 steps, towards 0.12 eV/Å. Atoms tagged 0 stayed where the potentials put them, and those tagged 2 moved as one body. The undoped stacks' and crystalline oxides' values were calculated beforehand in the DFT code, with the same PAW files. A threshold shift is the vacuum step of a blank, which is the same stack with a layer of HfO₂, less this stack's.", "check_against_measurements": "This method missed its check: for six elements, differences between mean shifts were 0.32 V off, where 0.25 was allowed and predicting no change gives 0.44. That supports a large change's direction, and not its size. The other quantities are unchecked. No measured shift was compared for Cs. No measured shift was compared for Ga.", "limits": "There is no silicon channel, gate metal or fixed charge, and the layer was put at the interface by hand. The potentials have no explicit long-range electrostatics. PET-MAD's energies favour large dipoles more than r²SCAN's do, so it probably exaggerates differences between layers. The slab's free faces can set its gap. The melt's height is fixed by an assumed volume for each oxide, which the added thickness mostly repeats.", "note": "This is one small glass. Its step scatters from glass to glass by 0.6 to 1.2 V, depending on the layer, so only the mean of many is a prediction. A state's shares are as the DFT code divides it among the atoms, and another division would give other shares.", "zero_of_the_shifts": "The blank only adds HfO₂ to HfO₂, which should shift nothing, yet its vacuum step lies 0.26 ± 0.05 V from that of the stack with no layer, for an unknown cause. So the zero of these shifts is unsure by about that much, and those from the blank were mostly more negative than the measured ones.", "threshold_shift_of_all_cells_V": {"mean": -1.679, "standard_error": 0.126, "cells": 123, "mean_from_the_stack_with_no_layer": -1.419}, "r2SCAN": {"vacuum_step_hafnia_less_silica_eV": 0.038, "slab_gap_eV": 4.266, "highest_filled_state_shares": {"Si": 0.0, "O": 0.95, "Hf": 0.04, "Cs": 0.01, "Ga": 0.01}, "lowest_empty_state_shares": {"Si": 0.15, "O": 0.61, "Hf": 0.14, "Cs": 0.09, "Ga": 0.02}, "threshold_shift_V": -1.578, "largest_force_left_eV_per_angstrom": 0.1, "dopants": {"Cs": {"effective_coordination_number": 6.65, "oxygen_bond_angstrom": 3.15, "share_of_its_oxygens_on_Si": 0.62, "share_of_its_oxygens_on_Hf": 0.54}, "Ga": {"effective_coordination_number": 3.78, "oxygen_bond_angstrom": 1.837, "share_of_its_oxygens_on_Si": 0.0, "share_of_its_oxygens_on_Hf": 1.0}}, "Si_O_Si_bridges": 45, "oxygens_on_one_Si": 7, "O_O_bonds": 0}, "structure_from_the_learned_potentials": {"cell_angstrom": [10.5, 10.5, 31.0], "elements": "Si O Si O O O O Si Si Si O Si Si O O O O O Si O O O Si Si O O Si O O Si Si O Si O O O O O Si O O Si O O O O O Si Si O O O O Si Si O O O O O O Si Si O O O O Si O Si O O O Hf Hf O Hf Hf O Hf Hf O O O O O O O O O Hf Hf Hf O O O O O O O Hf Hf Hf Hf O O O O Hf O O O Hf O O Hf O O O O O Hf O O O O O Hf O O O O Hf O Hf Hf Hf Hf O O O O O Hf O O Cs O Cs O Cs O O Ga Ga Cs Cs Cs", "tags": "11111001000011011001110101010110000100111000010100101100000111001011101122211121121121111122211112121112121211111212221211212212111211111211122111111111111111", "positions_angstrom": [[6.065, 6.202, 9.884], [10.195, 0.049, 13.008], [1.896, 4.433, 11.034], [4.1, 2.424, 10.187], [7.218, 0.266, 10.234], [4.228, 0.771, 6.429], [3.615, 0.023, 8.784], [0.378, 6.907, 10.563], [8.544, 1.323, 6.545], [1.654, 8.799, 7.05], [7.317, 7.693, 6.527], [6.32, 3.353, 6.582], [8.132, 7.053, 11.981], [6.505, 2.504, 10.887], [10.498, 6.438, 8.971], [6.657, 6.769, 11.275], [0.769, 5.489, 11.477], [3.289, 8.769, 6.88], [4.272, 9.977, 7.399], [5.739, 0.284, 12.433], [9.818, 2.918, 13.408], [9.224, 6.641, 10.906], [1.027, 1.058, 6.261], [5.546, 3.01, 9.658], [3.034, 5.487, 8.446], [5.028, 2.007, 14.358], [7.544, 6.204, 7.169], [0.371, 8.37, 11.49], [8.376, 9.32, 8.41], [4.598, 0.601, 13.597], [5.966, 2.805, 15.452], [3.107, 3.1, 7.556], [0.102, 6.146, 7.391], [7.594, 2.522, 5.997], [7.888, 10.376, 6.13], [9.2, 1.125, 15.256], [9.104, 5.886, 6.862], [1.35, 9.315, 8.591], [2.961, 1.851, 11.268], [9.699, 10.464, 10.42], [2.02, 7.286, 10.156], [2.081, 4.222, 8.091], [1.308, 1.248, 7.866], [0.946, 4.78, 7.083], [2.177, 1.953, 5.483], [2.148, 3.121, 11.921], [8.712, 1.345, 8.19], [6.854, 1.063, 11.606], [7.343, 9.203, 7.13], [6.665, 4.953, 6.589], [4.274, 9.902, 14.555], [1.139, 9.95, 6.002], [8.046, 1.297, 12.652], [3.251, 6.367, 9.781], [8.544, 0.18, 9.314], [5.803, 9.532, 7.521], [6.145, 2.661, 8.06], [0.892, 7.412, 6.741], [7.179, 6.339, 8.748], [1.635, 2.551, 20.396], [1.469, 3.82, 9.551], [9.349, 1.365, 13.674], [2.012, 0.276, 8.978], [4.918, 3.121, 5.745], [3.311, 5.243, 10.998], [10.025, 1.533, 5.901], [1.897, 0.941, 10.43], [9.775, 9.524, 11.784], [5.682, 4.617, 9.836], [3.613, 2.255, 6.256], [4.706, 7.062, 9.665], [8.406, 8.686, 12.256], [2.075, 9.653, 23.668], [9.081, 7.982, 24.799], [0.342, 5.545, 23.19], [7.658, 6.081, 17.233], [9.066, 2.614, 22.596], [8.743, 2.153, 17.264], [9.09, 4.556, 23.696], [9.604, 5.865, 16.996], [5.591, 7.928, 21.022], [7.331, 6.737, 24.927], [7.399, 1.032, 18.57], [7.296, 1.082, 22.424], [5.579, 1.59, 24.373], [2.667, 4.963, 19.033], [0.239, 8.815, 21.68], [5.525, 6.851, 19.262], [5.741, 1.776, 20.593], [9.185, 3.794, 16.203], [3.822, 0.254, 24.206], [7.323, 0.254, 24.217], [5.578, 7.99, 24.792], [3.843, 8.929, 21.325], [3.831, 3.658, 22.107], [10.202, 7.825, 16.876], [2.055, 10.29, 20.13], [3.833, 9.176, 25.509], [9.039, 6.935, 19.284], [9.081, 1.586, 24.389], [0.328, 0.883, 20.087], [1.031, 4.525, 19.97], [4.018, 0.388, 20.365], [3.841, 5.548, 23.189], [3.864, 6.326, 21.265], [2.08, 1.59, 24.371], [7.353, 6.218, 21.176], [2.07, 7.083, 22.992], [7.249, 5.505, 19.095], [3.749, 1.147, 22.312], [10.379, 1.518, 18.235], [7.444, 8.927, 21.334], [2.057, 2.66, 22.576], [5.592, 4.562, 23.686], [9.038, 1.682, 20.741], [0.32, 0.252, 24.216], [5.572, 7.082, 22.986], [3.831, 6.735, 24.93], [6.814, 1.793, 16.403], [0.327, 9.172, 25.517], [5.062, 3.48, 16.627], [7.396, 0.364, 20.435], [7.32, 9.175, 25.517], [10.106, 5.808, 15.065], [2.09, 4.56, 23.687], [0.332, 6.731, 24.936], [7.343, 3.626, 22.17], [7.346, 5.546, 23.188], [0.535, 6.123, 21.197], [10.491, 4.708, 18.38], [6.925, 3.805, 14.589], [5.58, 9.655, 23.657], [5.822, 2.459, 18.378], [1.488, 7.808, 19.201], [8.861, 4.445, 14.321], [9.096, 7.843, 21.097], [5.594, 2.663, 22.557], [2.077, 7.985, 24.797], [8.078, 6.093, 13.267], [0.279, 3.736, 22.068], [0.436, 1.187, 22.387], [9.084, 7.079, 22.991], [9.075, 9.649, 23.671], [1.955, 8.133, 21.1], [4.185, 1.288, 18.548], [5.558, 4.262, 19.399], [3.885, 8.933, 17.358], [9.487, 9.65, 19.599], [4.962, 5.634, 13.568], [5.64, 9.737, 19.898], [7.584, 9.129, 15.599], [3.382, 1.033, 12.567], [7.769, 3.596, 18.49], [4.234, 5.452, 19.695], [10.335, 8.306, 18.592], [9.079, 3.774, 10.118], [2.144, 2.836, 16.649], [1.351, 8.305, 14.408]]}, "structure_after_r2SCAN": {"cell_angstrom": [10.5, 10.5, 31.0], "elements": "Si O Si O O O O Si Si Si O Si Si O O O O O Si O O O Si Si O O Si O O Si Si O Si O O O O O Si O O Si O O O O O Si Si O O O O Si Si O O O O O O Si Si O O O O Si O Si O O O Hf Hf O Hf Hf O Hf Hf O O O O O O O O O Hf Hf Hf O O O O O O O Hf Hf Hf Hf O O O O Hf O O O Hf O O Hf O O O O O Hf O O O O O Hf O O O O Hf O Hf Hf Hf Hf O O O O O Hf O O Cs O Cs O Cs O O Ga Ga Cs Cs Cs", "tags": "11111001000011011001110101010110000100111000010100101100000111001011101122211121121121111122211112121112121211111212221211212212111211111211122111111111111111", "positions_angstrom": [[6.07, 6.202, 9.896], [10.325, 0.078, 12.842], [1.921, 4.423, 11.043], [4.135, 2.415, 10.202], [7.22, 0.257, 10.191], [4.228, 0.771, 6.429], [3.615, 0.023, 8.784], [0.388, 6.887, 10.553], [8.544, 1.323, 6.545], [1.654, 8.799, 7.05], [7.317, 7.693, 6.527], [6.32, 3.353, 6.582], [8.147, 7.148, 11.942], [6.577, 2.513, 10.861], [10.498, 6.438, 8.971], [6.674, 6.791, 11.267], [0.773, 5.469, 11.461], [3.289, 8.769, 6.88], [4.272, 9.977, 7.399], [5.724, 0.24, 12.254], [9.899, 2.923, 12.993], [9.234, 6.611, 10.916], [1.027, 1.058, 6.261], [5.572, 3.013, 9.672], [3.034, 5.487, 8.446], [5.19, 2.016, 14.124], [7.544, 6.204, 7.169], [0.379, 8.376, 11.384], [8.376, 9.32, 8.41], [4.685, 0.595, 13.472], [6.233, 2.912, 15.037], [3.107, 3.1, 7.556], [0.102, 6.146, 7.391], [7.594, 2.522, 5.997], [7.888, 10.376, 6.13], [9.532, 1.223, 15.036], [9.104, 5.886, 6.862], [1.35, 9.315, 8.591], [2.98, 1.846, 11.267], [9.756, 10.512, 10.338], [2.033, 7.267, 10.146], [2.081, 4.222, 8.091], [1.308, 1.248, 7.866], [0.946, 4.78, 7.083], [2.177, 1.953, 5.483], [2.182, 3.114, 11.924], [8.712, 1.345, 8.19], [6.89, 1.058, 11.562], [7.343, 9.203, 7.13], [6.665, 4.953, 6.589], [4.42, 9.894, 14.441], [1.139, 9.95, 6.002], [8.068, 1.193, 12.634], [3.269, 6.353, 9.788], [8.544, 0.18, 9.314], [5.803, 9.532, 7.521], [6.145, 2.661, 8.06], [0.892, 7.412, 6.741], [7.179, 6.339, 8.748], [2.089, 2.599, 19.86], [1.496, 3.809, 9.554], [9.495, 1.407, 13.447], [2.012, 0.276, 8.978], [4.918, 3.121, 5.745], [3.33, 5.241, 11.006], [10.025, 1.533, 5.901], [1.91, 0.949, 10.423], [9.825, 9.554, 11.678], [5.694, 4.619, 9.831], [3.613, 2.255, 6.256], [4.714, 7.056, 9.647], [8.42, 8.783, 12.092], [2.51, 9.717, 23.106], [9.516, 8.046, 24.236], [0.777, 5.609, 22.628], [8.034, 6.157, 16.715], [9.497, 2.685, 22.044], [9.14, 2.248, 16.882], [9.525, 4.62, 23.133], [9.994, 5.946, 16.502], [6.022, 8.004, 20.473], [7.767, 6.801, 24.364], [7.831, 1.083, 18.048], [7.728, 1.162, 21.87], [6.014, 1.654, 23.81], [3.047, 5.042, 18.474], [0.668, 8.899, 21.126], [5.926, 6.941, 18.703], [6.173, 1.839, 20.046], [9.384, 3.909, 15.743], [4.257, 0.318, 23.643], [7.758, 0.318, 23.655], [6.013, 8.054, 24.23], [4.288, 9.007, 20.792], [4.27, 3.734, 21.548], [10.598, 7.904, 16.342], [2.501, 10.326, 19.587], [4.268, 9.24, 24.946], [9.483, 6.991, 18.722], [9.517, 1.65, 23.826], [0.781, 0.932, 19.592], [1.433, 4.564, 19.423], [4.46, 0.45, 19.828], [4.277, 5.612, 22.626], [4.268, 6.414, 20.704], [2.516, 1.654, 23.808], [7.781, 6.299, 20.614], [2.505, 7.147, 22.429], [7.63, 5.581, 18.586], [4.188, 1.223, 21.759], [10.826, 1.601, 17.762], [7.88, 8.989, 20.806], [2.504, 2.73, 22.028], [6.027, 4.626, 23.123], [9.475, 1.745, 20.2], [0.756, 0.316, 23.653], [6.007, 7.146, 22.424], [4.266, 6.799, 24.367], [7.136, 1.962, 15.988], [0.762, 9.236, 24.955], [5.399, 3.677, 16.208], [7.849, 0.414, 19.911], [7.756, 9.239, 24.955], [10.507, 5.805, 14.58], [2.526, 4.624, 23.125], [0.767, 6.795, 24.373], [7.779, 3.701, 21.605], [7.782, 5.61, 22.626], [0.96, 6.182, 20.632], [10.875, 4.715, 17.843], [7.125, 3.851, 14.062], [6.015, 9.719, 23.094], [6.208, 2.553, 17.914], [1.906, 7.866, 18.666], [9.093, 4.547, 13.925], [9.533, 7.908, 20.542], [6.031, 2.737, 22.007], [2.512, 8.049, 24.235], [8.13, 6.347, 13.316], [0.714, 3.8, 21.506], [0.874, 1.253, 21.83], [9.519, 7.143, 22.428], [9.51, 9.713, 23.109], [2.389, 8.212, 20.564], [4.596, 1.353, 18.023], [5.935, 4.355, 18.92], [4.116, 8.914, 17.024], [9.893, 9.71, 19.061], [5.281, 6.128, 14.076], [6.089, 9.8, 19.344], [7.82, 9.256, 15.681], [3.375, 0.996, 12.556], [8.154, 3.68, 18.089], [4.611, 5.549, 19.129], [10.762, 8.378, 18.057], [9.085, 3.806, 9.958], [2.551, 2.765, 16.112], [1.75, 8.368, 14.001]]}, "run_times": ["melt and quench of 2 cells with the learned potential PET-MAD, 64 runs (158 atoms): 3,193 to 6,081 s each on 4 vCPUs (AMD EPYC).", "r²SCAN relaxation, 125 runs (158 atoms): 126 to 1,366 s each on 16 vCPUs (AMD EPYC, Intel Xeon).", "HSE06 single point, 4 runs (158 atoms): 643 to 978 s each on 16 vCPUs (AMD EPYC, Intel Xeon)."]}